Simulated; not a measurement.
{"formula": "AcAm3N4", "space_group": "Cmmm", "property": "magnetic ground state among collinear orders", "method": {"name": "r²SCAN", "program": "dft", "known_error": "On compounds of Ce, Yb and the actinides in our tests, it told rightly whether a magnet has a net moment or is an antiferromagnet in 29 of 41, and gave moments to 30 of 43 that have no magnetic order."}, "notes": ["The moments are spins alone, and a site's is that within a sphere whose radius is about 0.4 of its atom's shortest bond.", "A label such as Am1 counts that element's sites, in the structure's order.", "The values with spin–orbit coupling rest on a further run, with no atom moved and the spins started along c. All the others leave it out.", "The polarisation is averaged over about 0.1 eV.", "Nearly all the compounds of Am from which the hull is built are copies of like elements' compounds, so a missing competing phase is likelier than usual.", "A partly filled 5f shell has several states in r²SCAN, and a calculation can end in one that is up to 0.1 eV per atom above the lowest, with another gap and another ranking of the magnetic orders. In our tests, r²SCAN's volumes for metals with moments on americium ran from 4 to 15% too large. In our tests against measurement, r²SCAN bound trivalent americium too weakly, by about 0.8 eV for each Am atom, and tetravalent by 0.4. So it can make americium divalent where it really isn't.", "The moments on americium are the spins alone, without the orbital moment. In trivalent americium, the usual kind, the orbital moment cancels the spin, so americium may really have no moment.", "The fillings of the 5f orbitals in these states weren't compared, so some of the difference between them may not be a coupling of the spins.", "r²SCAN can give a metal moments that are too large, or that the real one lacks, and can choose the wrong order."], "caution": "Some of these results are doubtful; see the notes after them.", "values": {"magnetic_order": "ferromagnetic", "kind_of_order_is_decided_in_this_method": true, "net_moment_μB_per_formula_unit": 18.0, "magnetisation_T": 1.56, "site_moments_μB": {"Ac": 0.06, "Am1": 5.33, "Am2": 5.75, "N1": -0.31, "N2": -0.36}, "spin_polarisation_at_fermi_level_percent": 100, "whole_band_gap_of_the_insulating_spin_eV": 0.92, "with_spin_orbit": {"sizes_of_spin_moments_μB": {"Am": {"from": 5.11, "to": 5.52}, "N": 0.3}, "net_spin_moment_μB_per_formula_unit": 17.49}, "without_it_on_the_same_k_points": {"sizes_of_spin_moments_μB": {"Am": {"from": 5.33, "to": 5.75}, "N": 0.33}, "net_spin_moment_μB_per_formula_unit": 18.0}, "list_of_orders": [{"order": "parallel spins", "energy_meV_per_magnetic_atom": 0}, {"order": "spins opposed in none of the Am1–Am1 pairs at 3.62 Å, 1/4 of the Am2–Am2 pairs at 3.62 Å, 1/4 of the Am1–Am2 pairs at 3.63 Å and half of the Am2–Am2 pairs at 5.13 Å", "energy_meV_per_magnetic_atom": 119}, {"order": "spins opposed in none of the Am1–Am1 pairs at 3.62 Å, none of the Am2–Am2 pairs at 3.62 Å, half of the Am1–Am2 pairs at 3.63 Å and 1/3 of the Am2–Am2 pairs at 5.13 Å", "energy_meV_per_magnetic_atom": 128}, {"order": "spins opposed in none of the Am1–Am1 pairs at 3.62 Å, half of the Am2–Am2 pairs at 3.62 Å, half of the Am1–Am2 pairs at 3.63 Å and all of the Am2–Am2 pairs at 5.13 Å", "energy_meV_per_magnetic_atom": 199}]}, "structure": {"cell": {"a": 7.254, "b": 10.27, "c": 3.615}, "sites": [["Ac", "2a", 0, 0, 0], ["Am", "2b", 0.5, 0, 0], ["Am", "4f", 0.25, 0.25, 0.5], ["N", "4h", 0.2741, 0, 0.5], ["N", "4i", 0, 0.2622, 0]], "relaxed_in": "r²SCAN", "starting_structure": "a guess, made by putting other elements into a known structure and scaling its cell"}, "ground_state": {"method": "r²SCAN", "program": "dft", "energy_above_hull_meV_per_atom": 59}, "notes_on_the_results": {"notes": ["By their coarse meshes of k-points, the list's energies can be several meV off.", "The pairs that N bridges at over 140° are Am–N–Am at 5.13 Å (172 to 174°).", "This is the lowest state found from ten collinear starts. The list's distances and energies, per Am, are from rougher runs with fewer k-points, on the structure relaxed from parallel spins. With the two compared states relaxed and with the full k-points, the best other state lies 83 meV per Am higher. The list leaves out further states, from +189 up.", "The best other state, which lay at +119 meV per Am in the rougher runs, has relaxed into a structure that differs from the ground state's by a strain of up to 0.7% and shifts of up to 0.22 Å. A start with parallel spins that is relaxed from there reaches no clearly lower form.", "It is a half-metal, with its gap in the minority spin. DFT can miss strong correlation in the 5f bands of americium, so the real states at the Fermi level may be quite different.", "Spin–orbit coupling takes the ground state's density of states at the Fermi level from 0.52 to 0.96 per eV per atom. So large a change may come from a sharp peak, and is then unreliable."]}}